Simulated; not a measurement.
{"formula": "LaYPt4In2", "space_group": "P-6m2", "property": "Bader charges", "method": {"name": "r²SCAN, with Bader's analysis of the density", "program": "our DFT code", "known_error": "In our tests on over 100 crystals, our DFT code's and VASP's mean charges of an element differed by 0.01 e in the median, and by about 0.3 e at most, in perchlorates, where our DFT code's match a calculation with all the electrons."}, "notes": ["A Bader charge is not an oxidation state: in a salt it's usually smaller, and in an alloy it also counts how the atoms share the space.", "Our own script averages the atoms' charges, and gives any maximum of the density on a bond between two like atoms of a non-metal or metalloid to those atoms.", "Electrons between the atoms, as in an electride, count as an atom's unless the density has a maximum there.", "The values leave out spin–orbit coupling."], "values": {"mean_charges_e": {"La": 1.62, "Y": 1.83, "Pt": -1.17, "In": 0.61}, "mean_basin_volumes_Å3": {"La": 20.6, "Y": 14.6, "Pt": 24.1, "In": 18.6}}, "structure": {"cell": {"a": 4.591, "c": 9.252}, "sites": [["La", "1a", 0, 0, 0], ["Y", "1d", "1/3", "2/3", 0.5], ["Pt", "2g", 0, 0, 0.345], ["Pt", "2h", "1/3", "2/3", 0.1744], ["In", "2i", "2/3", "1/3", 0.2588]], "relaxed_in": "r²SCAN", "starting_structure": "a calculated one from the Open Quantum Materials Database"}, "ground_state": {"method": "r²SCAN", "program": "our DFT code", "energy_above_hull_meV_per_atom": 10, "magnetic_order": "none"}, "run_times": {"this_property": ["Our DFT code, r²SCAN single point with Bader charges (8 atoms, 726 k-points): 28 s on 4 vCPUs (AMD EPYC)."]}}